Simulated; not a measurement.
{"formula": "CaSc2S4", "space_group": "Pnma", "property": "point defect", "of": {"defect": "interstitial Sc"}, "method": {"name": "HSE06 supercell at one k-point, with the atoms held where r²SCAN left them after a search in PBEsol, and corrected for its size", "program": "VASP 6.6.1, with our DFT code for the band gap and the permittivities, and pydefect 0.10.1 for the correction"}, "notes": ["Charges from +3 to −1 were calculated, in a supercell of 84 atoms whose images lie 11.2 Å apart. There, at one mean-value k-point, away from Γ, VASP relaxed 14 defect structures with PBEsol, and then, with r²SCAN, the best at each charge that the defect held. A relaxation stops, often at its first step in the second functional, once it is predicted to gain under 4 meV more in the first or 8 meV in the second, and that gain is counted. One that runs out of steps may have up to 50 meV left. The size correction (after Kumagai and Oba) uses a static permittivity of 17.9 to 20.0 by axis.", "Where Sc has a partly filled d or f shell, its levels are less sure, since its structures and spins come from semilocal functionals, and a hybrid too can misplace such a shell.", "Each charge's spin was chosen at a k-point that splits degenerate levels, and in PBEsol unless another came close there, so a higher one may be the true one. Only its likeliest places were calculated, so a lower one may have been missed. Only the nearest neighbours are listed, so longer bonds may be left out.", "The remaining notes are on the crystal's structure and ground state.", "The gap in r²SCAN is typically 20 to 30% too narrow, by our tests."], "caution": "Some of these results are doubtful; see the notes after them.", "structure": {"cell": {"a": 11.541, "b": 3.735, "c": 13.491}, "sites": [["Ca", "4c", 0.2399, 0.25, 0.1668], ["Sc", "4c", 0.0574, 0.25, 0.3879], ["Sc", "4c", 0.0857, 0.25, 0.9033], ["S", "4c", 0.0916, 0.25, 0.5748], ["S", "4c", 0.298, 0.25, 0.831], ["S", "4c", 0.3747, 0.25, 0.533], ["S", "4c", 0.4668, 0.25, 0.285]], "relaxed_in": "r²SCAN", "starting_structure": "a measured one from the Crystallography Open Database"}, "values": {"host_band_gap_eV": 2.27, "stable_charges": [3, 2, 1, 0], "further_charges_may_be_stable": true, "transition_levels": [{"charges": "+3/+2", "above_valence_band_eV": 1.61, "below_conduction_band_eV": 0.66}, {"charges": "+2/+1", "above_valence_band_eV": 2.07, "below_conduction_band_eV": 0.2}, {"charges": "+1/0", "above_valence_band_eV": null, "below_conduction_band_eV": null}]}, "ground_state": {"method": "r²SCAN", "program": "our DFT code", "energy_above_hull_meV_per_atom": 0, "magnetic_order": "none"}, "notes_on_the_results": {"notes": ["VASP then ran HSE06 on six of the defect's structures and on the perfect cell, with the atoms held. Those are the states that were stable in r²SCAN or might become so, with any other spin that lay lowest in PBEsol but that neither of the two could hold, and the hybrid hasn't tested any other charge. The valence-band top is the perfect cell's highest level, moved by r²SCAN's step from its k-point to the true top, and the gap of 2.3 eV is HSE06's by our DFT code.", "As the Fermi level rises through the gap, the defect's charge goes from +3 to +2, then +1, then 0. (+3/+2) lies 1.61 eV above the valence-band top and 0.66 eV below the conduction-band bottom. (+2/+1) lies 2.07 eV above the valence-band top and 0.20 eV below the conduction-band bottom. (+1/0) isn't settled: at a charge of 0, a further electron may well be held like the one before it, but this method can't show by how much. It isn't known whether the defect can turn negative.", "Counting from the valence-band top, the study from r²SCAN's energies, in the same gap, has (+3/+2) at 1.53 eV; (+2/+1) at 1.87 eV; (+1/0) not settled.", "At a charge of +3, it has 5 S at 2.36 to 2.56 Å. At a charge of +2, with one unpaired electron and 78% of the atoms' spin on two Sc, it has 5 S at 2.39 to 2.57 Å and 1 Ca at 2.91 Å. At a charge of +1, with two unpaired electrons and 55% of the atoms' spin on two Sc, it has 5 S at 2.43 to 2.62 Å and 1 Ca at 2.89 Å.", "These further numbers aren't settled. By HSE06's own states, at +3, +2, +1 and 0, (+1/0) lies 0.05 eV inside the conduction band. The energy of so spread an electron depends on the cell. At its one k-point, the perfect crystal's lowest empty level lies 0.30 eV above the conduction-band bottom, and the electron gains up to 0.08 eV by exchange with itself."], "on_the_method": {"known_error": "This sort of defect wasn't checked systematically, but donors' levels deeper than 0.1 eV were 0.3 eV from measured ones on average, and anion vacancies' 0.5 eV."}}, "run_times": {"this_property": ["Our DFT code, r²SCAN single point (28 atoms, 20 k-points): 19 s on 4 vCPUs (Intel Xeon 6975P-C).", "Our DFT code, HSE06 single point with band energies (28 atoms, 24 k-points, bands at 2 k-points): 3.5 min on 32 vCPUs (AMD EPYC).", "Our DFT code, r²SCAN single point with band energies (28 atoms, 48 k-points, bands at 4 k-points): 11 s on 16 vCPUs (AMD EPYC).", "Our DFT code, r²SCAN DFPT Γ-point phonons, permittivity and Born charges with their ground state (28 atoms, 24 k-points, further k-points of its own for the field's response): 3.0 min on 16 vCPUs (AMD EPYC).", "pydefect, finite-size charge corrections, 27 runs: 2 to 6 s each on 4 vCPUs, summing to 72 s.", "Its runs, timed or not, include those on the perfect crystal, and the semilocal search for the defect's structures."]}}